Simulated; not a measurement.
{"formula": "Ca3Pd2Zn", "space_group": "Pnma", "property": "orbital make-up of the electronic states", "method": {"name": "r²SCAN, with Löwdin's projections of the states", "program": "our DFT code", "known_error": "In our tests on 61 crystals, our DFT code and VASP agreed within 0.05 eV on a centre and 1 point on a share nine times in ten, but another choice of orbitals often changes a share by 10 to 60% of itself, and typically moves a centre by 0.1 eV, or by 0.3 for an early metal's d and 0.7 for a metal's p."}, "notes": ["Our DFT code projects the states on free atoms' orbitals, made orthogonal by Löwdin's method, and our own script averages over energy, so counts and shares are approximate.", "A shell's centre is the mean energy of the middle 80% of its filled states, over all its element's atoms, and its marks are the means around their 10% and 90% points. Its count includes its share of the bonds, so a formally empty shell has one too.", "In our tests against measurement (in arXiv:1505.05245 and arXiv:2007.11150), r²SCAN put the d states of Zn and Cd 1.6 to 3.2 eV too high.", "Energies are from the Fermi level, and states are counted down to −12 eV, or −17 for Zn 3d. A shell may have gaps between its marks, so its centre is a mean and needn't be a level. Weight in a distant band can pull a mark far out, and the centre too.", "Densities of states are of both spins, and are converged to about 5%, except beside narrow peaks and in dips. Those at the Fermi level are averaged over about 0.1 eV, so beside a steep edge they take in its tail.", "The empty d shell of Ca is projected on for the shares, and not for the counts.", "The d shell of Ca is wide enough to take in part of the neighbours' states, so its weight at the Fermi level can be too high."], "caution": "Some of these results are doubtful; see the notes after them.", "values": {"filled_shells": {"Pd 4d": {"electrons_per_atom": 9.7, "centre_eV": -2.93, "lower_mark_eV": -3.5, "upper_mark_eV": -2.5}, "Zn 3d": {"electrons_per_atom": 10.0, "centre_eV": -7.52, "lower_mark_eV": -7.6, "upper_mark_eV": -7.5}}, "states_at_the_fermi_level_per_eV_per_atom": 0.46, "mean_states_per_eV_per_atom_in_ranges_from_the_fermi_level": {"−1.5 to 0 eV": 0.36, "−0.3 to 0 eV": 0.39, "0 to 0.3 eV": 0.51, "0 to 1.5 eV": 0.68}, "shares_at_the_fermi_level_percent": {"Ca 3d": 40, "Pd 4d": 7, "the rest": 52}, "states_at_the_fermi_level_per_eV_per_atom_of_its_element": {"Ca 3d": 0.37, "Pd 4d": 0.1, "Zn 3d": 0.007}}, "structure": {"cell": {"a": 11.714, "b": 4.287, "c": 11.693}, "sites": [["Ca", "4c", 0.0546, 0.25, 0.1205], ["Ca", "4c", 0.2009, 0.25, 0.8085], ["Ca", "4c", 0.3774, 0.25, 0.0625], ["Pd", "4c", 0.3054, 0.25, 0.4963], ["Pd", "4c", 0.4699, 0.25, 0.8141], ["Zn", "4c", 0.1285, 0.25, 0.3721]], "relaxed_in": "r²SCAN", "starting_structure": "a calculated one from the Alexandria database"}, "ground_state": {"method": "r²SCAN", "program": "our DFT code", "energy_above_hull_meV_per_atom": 33, "magnetic_order": "none"}, "notes_on_the_results": {"notes": ["Within 1.5 eV of the Fermi level the density of states, per eV and atom and averaged over about 0.1 eV, is highest (0.97) at +1.30 eV. Within 1.5 eV of the Fermi level it is lowest (0.23) at −0.80 eV.", "The rest of the states lies in shells that aren't named, such as most elements' outer s, or in no orbital, as between the atoms. At the Fermi level it is so large that the named shells are a poor description. Most metals' empty p shells aren't projected on, so their neighbours' counts and shares take in part of that weight."]}, "run_times": {"this_property": ["Our DFT code, r²SCAN single point with density of states, 2 runs (24 atoms, 72 k-points, 540-point k-mesh for the density of states): 2.4 to 2.7 min each on 16 vCPUs (Intel Xeon).", "Of these, the runs added for the analysis of the shells (methods run: r²SCAN) used 38 vCPU-minutes.", "Of these, the runs added for the analysis of the Fermi level (methods run: r²SCAN) used 43 vCPU-minutes.", "A calculation may also rest on runs that weren't added for it."]}}